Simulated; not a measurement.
{"property": "core-level binding energies and their shifts (XPS)", "surface": "bare Rh(111)", "species": "Si(OEt)4 (tetraethoxysilane), adsorbed whole. 3 of its O are each bonded to 1 Rh of the surface.", "structure_from": "r²SCAN+rVV10 in our DFT code relaxed it, after a search with a learned potential. It's the lowest structure found in which the adsorbate stays whole, and its reactions, which may lead lower, weren't searched for. In that functional it lies at -1.88 eV from the clean slab and the free adsorbate.", "series": ["Core levels after adsorption of the compounds SiX4 on bare Rh(111), changing the ligands", "Core levels after adsorption of Si(OEt)4 on the close-packed faces of bare metals, changing the metal"], "slab": "The slab was cut from the bulk crystal, with 4 atomic layers. The lowest 2 are held at the bulk's places. Here its cell has 64 Rh, Si, 8 C, 4 O and 20 H in all, on 0.99 nm², which makes 1.01 of the added species per nm².", "definition": "A binding energy is the energy that takes one electron out of that atom's core shell, with the other electrons relaxed and the nuclei held, as in the main line of an X-ray photoelectron spectrum (XPS). It counts from the Fermi level. For a shift from a gas, the clean face's work function is added. A shift is this line less the other, so that a positive one is a higher binding energy. Its initial-state part is the change in the depth of the shell's Kohn–Sham level without a hole, and its final-state part is the rest, which is negative where the hole is better screened. Satellites, multiplets and vibrations are left out.", "method": "Plane-wave PAW DFT in VASP 6.6.1, in r²SCAN, RPBE and PBEsol, all on that one structure, with a cutoff of 450 eV, real-space projectors, Gaussian smearing of 0.15 eV, a Γ-centred 3×3 mesh, and the Coulomb kernel cut off across the vacuum. The PAW files are Rh, Si_GW, C, O and H. Each energy is the difference of two self-consistent total energies, with and without the hole (ΔSCF). The hole is spherical and has no spin, and the rest of the core is frozen. The runs have no spin. The electron goes to the Fermi level. Our own classical correction, for a charge and its mirror image with the calculated dipole, takes out the repulsion of the hole's periodic images. Charges are Bader's, from critic2, and count the hole's own. They're only a rough guide to a shift, since a hole makes its atom's basin swell, and the border between two atoms of one element moves easily. So a species' gain of Bader electrons overstates what the hole draws from the slab, most of all where its atom is bonded to the surface. A bond here is a distance within about 0.4 Å of the sum of two covalent radii.", "scale": "The calculation gives only differences, so each functional is made to match one measured line of each element, which no shift depends on: Si 2p3/2 at 107.1 eV in SiH4 gas (our estimate from the 107.3 eV that Ozaki et al., 2016 give for Si 2p, which we take for the doublet's centre); O 1s at 539.9 eV in H2O gas (as given by Ozaki et al., 2016); C 1s at 290.84 eV in CH4 gas (as given by Wang and Chong, 2025); Rh 3d5/2 at 307.2 eV from the Fermi level in rhodium (as given by the X-Ray Data Booklet).", "known_errors": "Our lab check was on faces of metals, clean and with atoms or small molecules. r²SCAN missed 19 measured shifts of the substrate's own top atoms by 0.07 eV on average, or 20% of their mean size (RPBE by 0.06 eV and PBEsol by 0.06 eV), and by 0.1 at most, and had the right sign in 15 of the 15 of 0.2 eV or more. It missed 34 binding energies by 0.20 eV on average, or 0.05% (RPBE by 0.26 eV and PBEsol by 0.27 eV), and by 0.7 at most. In a change of those from one species or surface to another it missed by 0.29 eV, or 23% of the changes' mean size. That met our own marks. It had no case like this one, with such a species on this sort of substrate, so these values' errors may be larger. On the molecules by which we chose the PAW files, r²SCAN's shifts differed on average from those of all-electron PySCF, whose whole core relaxes, by 0.18 eV for Si (7%; 6 molecules; 0.11 eV in the final-state part alone), 0.03 eV for O (2%; 8 molecules; 0.05 eV in the final-state part alone) and 0.05 eV for C (1%; 10 molecules; 0.03 eV in the final-state part alone). No all-electron calculation has tested the frozen core of Rh. In tests on Al, Cu or Ru, a line moved by 0.02 eV on average and 0.07 at most with the holes twice as far apart, at the same coverage (6 holes, in PBEsol); by 0.01 eV on average and 0.02 at most with a finer k-mesh (6 holes, in PBEsol); by 0.04 eV on average and 0.14 at most with a cutoff of 600 eV and exact projectors (6 holes, in r²SCAN). At the top of a tall species the holes' distance moved one by 0.11 eV. No thicker slab of a metal was tested. No shift of a surface species from a free molecule was checked against measurements, and such a one also has the error of the face's vacuum level. The lines are for this coverage, and include the field of the species in the other cells. In three PBEsol tests outside metals, a quarter of the coverage moved a line by 0.14 to 0.37 eV, or 14 to 27% of the species' change to the vacuum level. A line also depends on its structure: bonds 0.02 Å shorter moved one molecule's Hf 4f by 0.22 eV.", "substrate": {"about": "Its own lines are of a hole in a supercell of 64 atoms of the bulk crystal, at the slab's calculated lattice. The scales' crystals have lattices of their own, so even a pure metal's line can differ a little from the one that sets its scale.", "binding_energy_eV": {"Rh 3d5/2": {"r²SCAN": 307.22, "RPBE": 307.22, "PBEsol": 307.22}}, "clean_face's_work_function_eV": {"r²SCAN": 5.14, "RPBE": 4.97, "PBEsol": 5.29}, "work_function_with_the_species_in_r²SCAN_eV": 2.99}, "lines": [{"line": "Si 2p3/2", "atom": "Si1", "which_is": "Si in Si(OEt)4, bonded to 4 O", "atoms_like_it_with_itself": 1, "bond_lengths_ang": {"O": [1.63, 1.63, 1.63, 1.64]}, "height_over_the_clean_face's_outermost_heavy_atom_ang": 2.9, "doubt": "With a hole in every cell the work function is under 2 eV, so the species probably draws too many electrons. In one such test, putting the holes twice as far apart cut those by 30%, and the line by 0.11 eV.", "binding_energy_eV": {"r²SCAN": 103.26, "RPBE": 103.06, "PBEsol": 102.91}, "shifts": [{"from": "free Si(OEt)4's Si bonded to 4 O", "eV": {"r²SCAN": 0.89, "RPBE": 0.72, "PBEsol": 0.84}, "initial-state_part_in_r²SCAN_eV": 2.72, "final-state_part_in_r²SCAN_eV": -1.83}], "in_r²SCAN": {"bader_charge_without_and_with_the_hole_e": [3.19, 3.35], "species'_gain_of_bader_electrons_with_the_hole": 0.47, "correction_for_the_hole's_images_already_included_eV": -0.07}}, {"line": "O 1s", "atom": "O2", "which_is": "O in Si(OEt)4, bonded to C and Si, and to Rh of the surface", "atoms_like_it_with_itself": 3, "bond_lengths_ang": {"C": [1.45], "Si": [1.64], "surface Rh": [2.36]}, "height_over_the_clean_face's_outermost_heavy_atom_ang": 2.4, "doubt": "With a hole in every cell the work function is under 2 eV, so the species probably draws too many electrons. In one such test, putting the holes twice as far apart cut those by 30%, and the line by 0.11 eV.", "binding_energy_eV": {"r²SCAN": 532.86, "RPBE": 532.73, "PBEsol": 532.78}, "shifts": [{"from": "free Si(OEt)4's O bonded to C and Si", "eV": {"r²SCAN": 0.43, "RPBE": 0.27, "PBEsol": 0.41}, "initial-state_part_in_r²SCAN_eV": 2.76, "final-state_part_in_r²SCAN_eV": -2.33}], "in_r²SCAN": {"bader_charge_without_and_with_the_hole_e": [-1.37, -0.82], "species'_gain_of_bader_electrons_with_the_hole": 0.41, "range_of_the_like_atoms'_initial-state_shifts_from_this_one_eV": [-0.03, 0.04], "correction_for_the_hole's_images_already_included_eV": -0.05}}, {"line": "C 1s", "atom": "C3", "which_is": "C in Si(OEt)4, bonded to 2 H, O and C", "atoms_like_it_with_itself": 4, "bond_lengths_ang": {"H": [1.09, 1.1], "O": [1.45], "C": [1.51]}, "height_over_the_clean_face's_outermost_heavy_atom_ang": 3.1, "doubt": "With a hole in every cell the work function is under 2 eV, so the species probably draws too many electrons. In one such test, putting the holes twice as far apart cut those by 30%, and the line by 0.11 eV.", "binding_energy_eV": {"r²SCAN": 286.74, "RPBE": 286.61, "PBEsol": 286.52}, "shifts": [{"from": "free Si(OEt)4's C bonded to 2 H, O and C", "eV": {"r²SCAN": -0.12, "RPBE": -0.3, "PBEsol": -0.18}, "initial-state_part_in_r²SCAN_eV": 2.09, "final-state_part_in_r²SCAN_eV": -2.21}], "in_r²SCAN": {"bader_charge_without_and_with_the_hole_e": [0.44, -0.62], "species'_gain_of_bader_electrons_with_the_hole": 0.47, "range_of_the_like_atoms'_initial-state_shifts_from_this_one_eV": [-0.08, 0.36], "correction_for_the_hole's_images_already_included_eV": -0.06}}, {"line": "O 1s", "atom": "O4", "which_is": "O in Si(OEt)4, bonded to C and Si", "atoms_like_it_with_itself": 1, "bond_lengths_ang": {"C": [1.43], "Si": [1.63]}, "height_over_the_clean_face's_outermost_heavy_atom_ang": 4.6, "doubt": "With a hole in every cell the work function is under 2 eV, so the species probably draws too many electrons. In one such test, putting the holes twice as far apart cut those by 30%, and the line by 0.11 eV. The hole draws much of an electron from the slab, although it lies over 4 Å above the surface. That state may be weak in a spectrum, whose main line would then lie higher.", "binding_energy_eV": {"r²SCAN": 533.51, "RPBE": 533.39, "PBEsol": 533.37}, "shifts": [{"from": "free Si(OEt)4's O bonded to C and Si", "eV": {"r²SCAN": 1.09, "RPBE": 0.93, "PBEsol": 1.0}, "initial-state_part_in_r²SCAN_eV": 2.46, "final-state_part_in_r²SCAN_eV": -1.37}], "in_r²SCAN": {"bader_charge_without_and_with_the_hole_e": [-1.39, -0.8], "species'_gain_of_bader_electrons_with_the_hole": 0.5, "correction_for_the_hole's_images_already_included_eV": -0.2}}, {"line": "C 1s", "atom": "C5", "which_is": "C in Si(OEt)4, bonded to 3 H and C", "atoms_like_it_with_itself": 3, "bond_lengths_ang": {"H": [1.09, 1.09, 1.1], "C": [1.51]}, "height_over_the_clean_face's_outermost_heavy_atom_ang": 3.4, "doubt": "With a hole in every cell the work function is under 2 eV, so the species probably draws too many electrons. In one such test, putting the holes twice as far apart cut those by 30%, and the line by 0.11 eV.", "binding_energy_eV": {"r²SCAN": 285.17, "RPBE": 285.13, "PBEsol": 284.98}, "shifts": [{"from": "free Si(OEt)4's C bonded to 3 H and C", "eV": {"r²SCAN": -0.12, "RPBE": -0.28, "PBEsol": -0.17}, "initial-state_part_in_r²SCAN_eV": 1.87, "final-state_part_in_r²SCAN_eV": -1.99}], "in_r²SCAN": {"bader_charge_without_and_with_the_hole_e": [0.01, -1.1], "species'_gain_of_bader_electrons_with_the_hole": 0.4, "range_of_the_like_atoms'_initial-state_shifts_from_this_one_eV": [-0.1, 0.03], "correction_for_the_hole's_images_already_included_eV": -0.08}}, {"line": "C 1s", "atom": "C6", "which_is": "C in Si(OEt)4, bonded to 3 H and C", "atoms_like_it_with_itself": 1, "bond_lengths_ang": {"H": [1.09, 1.09, 1.09], "C": [1.51]}, "height_over_the_clean_face's_outermost_heavy_atom_ang": 6.5, "doubt": "With a hole in every cell the work function is under 2 eV, so the species probably draws too many electrons. In one such test, putting the holes twice as far apart cut those by 30%, and the line by 0.11 eV. The hole draws much of an electron from the slab, although it lies over 4 Å above the surface. That state may be weak in a spectrum, whose main line would then lie higher.", "binding_energy_eV": {"r²SCAN": 286.69, "RPBE": 286.45, "PBEsol": 286.49}, "shifts": [{"from": "free Si(OEt)4's C bonded to 3 H and C", "eV": {"r²SCAN": 1.4, "RPBE": 1.05, "PBEsol": 1.34}, "initial-state_part_in_r²SCAN_eV": 2.33, "final-state_part_in_r²SCAN_eV": -0.93}], "in_r²SCAN": {"bader_charge_without_and_with_the_hole_e": [-0.01, -1.21], "species'_gain_of_bader_electrons_with_the_hole": 0.75, "correction_for_the_hole's_images_already_included_eV": -0.04}}, {"line": "Rh 3d5/2", "atom": "Rh7", "which_is": "surface Rh bonded to 9 Rh, and to O of the species", "atoms_like_it_with_itself": 3, "bond_lengths_ang": {"Rh": "2.67 to 2.72", "species O": [2.34]}, "height_over_the_clean_face's_outermost_heavy_atom_ang": 0.1, "binding_energy_eV": {"r²SCAN": 306.89, "RPBE": 306.87, "PBEsol": 306.88}, "shifts": [{"from": "the substrate's own line", "eV": {"r²SCAN": -0.33, "RPBE": -0.35, "PBEsol": -0.33}, "initial-state_part_in_r²SCAN_eV": -0.36, "final-state_part_in_r²SCAN_eV": 0.03}], "in_r²SCAN": {"bader_charge_without_and_with_the_hole_e": [0.06, -0.06], "correction_for_the_hole's_images_already_included_eV": 0.0}}], "agreement_of_the_functionals": {"shifts_whose_sign_they_agree_on": 7, "shifts_whose_sign_they_disagree_on": 0, "their_mean_span": "0.17 eV, or 27% of the shifts' mean size"}, "clean_face's_top_atoms'_binding_energies_in_r²SCAN_eV": ["Rh bonded to 9 Rh, 0.0 Å deep: 306.79", "Rh bonded to 12 Rh, 2.2 Å deep: 307.41"], "structure": {"about": "In Å, with z along the outward normal. The atoms with lines are numbered, and the rest of the species and the slab's nearest atoms follow.", "cell_ang": [[10.714, 0.0, 0.0], [-5.357, 9.279, 0.0], [0.0, 0.0, 24.0]], "atoms": ["Si1 0.00 0.00 0.00", "O2 1.29 0.86 -0.52", "C3 -2.59 0.80 0.15", "O4 0.00 -0.10 1.62", "C5 2.98 2.27 0.49", "C6 -0.90 0.95 3.60", "Rh7 -0.01 -1.53 -2.87", "C 2.58 0.85 0.16", "H 2.27 2.74 1.17", "H 3.04 2.86 -0.43", "H 3.97 2.26 0.95", "H 2.50 0.23 1.06", "H 3.30 0.38 -0.53", "C 0.11 1.05 2.48", "H -0.78 1.79 4.28", "H -1.92 0.97 3.20", "H -0.76 0.02 4.15", "H -0.04 1.97 1.90", "H 1.13 1.07 2.88", "C -2.96 2.21 0.54", "O -1.32 0.81 -0.54", "H -2.24 2.64 1.24", "H -3.01 2.85 -0.35", "H -3.95 2.21 1.01", "H -2.52 0.14 1.02", "H -3.32 0.38 -0.55", "C -0.78 -3.56 0.55", "C 0.41 -2.72 0.20", "O -0.02 -1.54 -0.53", "H -1.33 -3.84 -0.35", "H -0.46 -4.48 1.04", "H -1.46 -3.02 1.22", "H 0.96 -2.40 1.09", "H 1.10 -3.25 -0.47", "Rh -1.37 0.82 -2.88", "Rh 1.34 0.82 -2.88", "Rh 1.31 -8.47 -2.94", "Rh -2.69 -6.14 -2.94", "Rh 1.33 -3.84 -2.94", "Rh -1.34 -8.47 -2.94", "Rh -1.36 -3.84 -2.94", "Rh 2.66 -6.13 -2.93", "Rh 1.32 -0.73 -5.05", "Rh -0.01 -3.05 -5.08", "Rh -1.35 -0.74 -5.05", "Rh 2.69 -1.53 -2.94", "Rh -2.71 -1.52 -2.94", "Rh -0.01 -6.15 -2.93", "Rh -5.37 -6.12 -2.94"]}, "run_times": ["the ground state of a slab in VASP, in PBEsol and then RPBE and then r²SCAN (97 atoms): 3,790 s on 16 vCPUs (Intel Xeon).", "a core hole of a slab in VASP, in PBEsol and then RPBE and then r²SCAN, 7 runs (97 atoms): 2,657 to 3,093 s each on 16 vCPUs (AMD EPYC, Intel Xeon)."]}